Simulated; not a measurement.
{"formula": "CdInVCl6", "space_group": "C2", "property": "magnetic ground state among collinear orders", "method": {"name": "r²SCAN+U+rVV10 (U = 1 eV on V)", "program": "dft", "known_error": "On oxides and halides with a U in our tests, it told rightly whether a magnet has a net moment or is an antiferromagnet in 158 of 184, missed measured ordered moments by 0.3 μB on average, and gave an order to 10 of 11 that really have none. Its competing phases and elements may have used any of our builds. Put on one zero, their energies agreed within 0.13 meV per atom in nine of ten, but about one magnetic run in fifty ended in another state."}, "notes": ["The moments are spins alone, and a site's is that within a sphere whose radius is about 0.4 of its atom's shortest bond.", "In our tests on five chlorides and bromides, the gap in r²SCAN with a U was up to 1.5 eV too narrow.", "With a U, an order of the d orbitals can distort a crystal far more than it really does."], "caution": "Some of these results are doubtful; see the notes after them.", "values": {"magnetic_order": "ferromagnetic", "kind_of_order_is_decided_in_this_method": false, "net_moment_μB_per_formula_unit": 2.0, "magnetisation_T": 0.095, "site_moments_μB": {"V": 1.78}, "list_of_orders": [{"order": "spins opposed in all of the V–V pairs at 6.54 Å and 2/3 at 6.57 Å", "energy_meV_per_magnetic_atom": 0.0}, {"order": "parallel spins", "energy_meV_per_magnetic_atom": 0}, {"order": "spins opposed in none of the V–V pairs at 6.54 Å and 2/3 at 6.57 Å", "energy_meV_per_magnetic_atom": 0.4}, {"order": "spins opposed in all of the V–V pairs at 6.54 Å and none at 6.57 Å", "energy_meV_per_magnetic_atom": 0.6}]}, "structure": {"cell": {"a": 6.575, "b": 11.37, "c": 6.536, "beta": 90.84}, "sites": [["Cd", "2a", 0, 0, 0], ["In", "2b", 0, 0.3318, 0.5], ["V", "2a", 0, 0.6646, 0], ["Cl", "4c", 0.1223, 0.8205, 0.2196], ["Cl", "4c", 0.1687, 0.5273, 0.2183], ["Cl", "4c", 0.2042, 0.1542, 0.2152]], "relaxed_in": "r²SCAN+U+rVV10 (U = 1 eV on V)", "starting_structure": "a calculated one from the Alexandria database"}, "ground_state": {"method": "r²SCAN+U+rVV10", "program": "dft", "energy_above_hull_meV_per_atom": 105}, "notes_on_the_results": {"notes": ["By their coarse meshes of k-points, the list's energies can be several meV off.", "The lowest orders that were compared lie within 1 meV per magnetic atom of each other, so in this method the crystal would order only below about 10 K, if at all, unless other pairs of spins couple more strongly.", "The crystal's relaxation began in space group P312 with 9 atoms in the primitive cell, and didn't keep that symmetry.", "The magnetic order is undecided, since the lowest states are too close to rank with confidence. One of them has opposed spins and no net moment, and the values are for another.", "This is the lowest state found from seven collinear starts. The list's distances and energies, per V, are from rougher runs with fewer k-points, on the structure relaxed from parallel spins. With the full k-points, and relaxed only where that promised a gain, the best other state lies within 0.1 meV per V of it. The gap depends on the order: in r²SCAN+U+rVV10 and on the same k-points, another state, with opposed spins and no net moment, has a gap that is 0.10 eV wider. The list leaves out the state without moments, which lies at +1899.", "The electrons with a U may settle in several states, and this is the lowest that a search found in this cell. The orbitals with a U have less symmetry than the starting structure, and the atoms were free to follow. A run that starts from free atoms' orbitals, with high parallel spins, ends instead in a metal. That lies 33 meV per atom above the lowest state that a search of the orbitals finds, with both on a starting guess that a learned potential had relaxed and DFT hadn't."]}}